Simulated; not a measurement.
{"formula": "TlZrS2F", "space_group": "P2_1/m", "property": "band gap", "method": {"name": "HSE06, without phonons or spin–orbit coupling, but for the values that name the coupling", "program": "dft", "known_error": "In our tests on 150 semiconductors to which it gave 1 to 4 eV, HSE06 missed the measured gap by 0.3 eV on average, and was up to about 1 eV too narrow in ionic ones."}, "notes": ["The change that spin–orbit coupling makes to the gap is from HSE06 made self-consistent with it.", "In our tests on five halides of Tl or Pb, HSE06's gap with the coupling was 0.4 to 1.0 eV narrower than the measured one.", "Coordinates of k are in the reciprocal axes of the conventional cell."], "values": {"band_gap_eV": 1.9, "gap_type": "direct", "valence_top_at": "zone-boundary point k = (0.5, 0, −0.5)", "conduction_bottom_at": "zone-boundary point k = (0.5, 0, −0.5)", "least_direct_gap_eV": 1.9, "band_gap_with_spin_orbit_eV": 1.88, "least_direct_gap_with_spin_orbit_eV": 1.88}, "structure": {"cell": {"a": 7.87, "b": 3.725, "c": 8.613, "beta": 108.28}, "sites": [["Tl", "2e", 0.2193, 0.25, 0.3027], ["Zr", "2e", 0.3287, 0.25, 0.82], ["S", "2e", 0.6471, 0.25, 0.3704], ["S", "2e", 0.6765, 0.25, 0.9672], ["F", "2e", 0.0637, 0.25, 0.7524]], "relaxed_in": "r²SCAN", "starting_structure": "a calculated one from the Alexandria database"}, "ground_state": {"method": "r²SCAN", "program": "dft", "energy_above_hull_meV_per_atom": 20, "band_gap_eV": 1.45, "band_gap_with_spin_orbit_eV": 1.44, "magnetic_order": "none"}, "run_times": {"this_property": ["HSE06 single point with band energies, 2 runs (10 atoms): 7 s (18 k-points, bands at 1 k-point) and 17 s (72 k-points, bands at 5 k-points) on 16 vCPUs (Intel Xeon).", "HSE06+SOC single point with band energies (10 atoms, 18 k-points, bands at 1 k-point): 67 s on 16 vCPUs (Intel Xeon).", "Together these used 24 vCPU-minutes."]}}